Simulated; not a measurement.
{"formula": "Ba4Zr3TiO12", "space_group": "I4mm", "property": "lattice thermal conductivity", "of": {"temperature_K": 300}, "method": {"name": "harmonic phonons by finite displacements in r²SCAN", "program": "Our DFT code for the forces and phonopy 4.13 for the interpolation, with our own scripts for the force constants and sums", "known_error": "In our tests of r²SCAN, 11 of 136 crystals with a measured structure had an imaginary mode, and in 7 crystals whose lowest mode was at 20i to 73i cm⁻¹, VASP's lay within 9 cm⁻¹ of it."}, "notes": ["The remaining notes are on the crystal's structure and ground state.", "In a wide-gap oxide of Ti, V, Nb, Ta, Mo or W, the gap in r²SCAN is typically 0 to 15% below the measured edge of absorption, by our tests."], "caution": "Some of these results are doubtful; see the notes after them.", "structure": {"cell": {"a": 8.302, "c": 8.323}, "sites": [["Ba", "8c", 0.2495, 0.2495, 0], ["Zr", "2a", 0, 0, 0.2465], ["Zr", "4b", 0, 0.5, 0.2521], ["Ti", "2a", 0, 0, 0.7446], ["O", "2a", 0, 0, -0.0012], ["O", "2a", 0, 0, 0.5141], ["O", "4b", 0, 0.5, 0.0032], ["O", "8d", 0.2421, 0, 0.7533], ["O", "8d", 0.25, 0, 0.2558]], "relaxed_in": "r²SCAN", "starting_structure": "an ordered model of a disordered alloy, made by putting other elements into a structure from the Materials Project or the Crystallography Open Database and relaxing it with the learned potential PET-OMat"}, "values": {"conductivity_W_per_m_K": null}, "ground_state": {"method": "r²SCAN", "program": "our DFT code", "energy_above_hull_meV_per_atom": 10, "magnetic_order": "none"}, "notes_on_the_results": {"notes": ["No conductivity was calculated, since the Boltzmann equation needs every phonon to be real.", "There are imaginary modes at 3 of the 4 wavevectors that were calculated. The lowest calculated mode is 66i cm⁻¹ at Γ. It has 43% of its kinetic energy on O, 28% on Zr and 25% on Ti, and moves the atoms mostly perpendicular to c. Ti moves furthest. So the crystal would distort at 0 K, unless zero-point motion prevents it. Heat can make such a structure stable, which harmonic phonons can't show."]}, "run_times": {"this_property": ["Our DFT code, r²SCAN single point (20 atoms, 4×4×4 k-mesh): 20 s on 4 vCPUs (AMD EPYC).", "Our DFT code, r²SCAN single point, 91 runs: from 8 s (20 atoms, 4×4×4 k-mesh) to 25 s (40 atoms, 32 k-points) on 16 vCPUs (AMD EPYC), summing to 28 min.", "Our DFT code, r²SCAN DFPT permittivity and Born charges with their ground state (20 atoms, 32 k-points, 32-point k-mesh for the density and further k-points of its own for the field's response): 20 s on 16 vCPUs (AMD EPYC).", "phonopy, phonon spectrum and thermal properties from given force constants (20 atoms): 3 s on 4 vCPUs (AMD EPYC).", "phonopy, phonon density of states from given force constants (20 atoms): 2 s on 4 vCPUs (AMD EPYC).", "Together these used 7.6 vCPU-hours."]}}